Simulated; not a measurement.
{"formula": "La6Sn2SbTe3", "space_group": "C2/m", "property": "relaxed structure and formation energy", "method": {"name": "r²SCAN+rVV10", "program": "dft"}, "notes": ["A learned potential took the relaxation's first steps, and DFT finished it. No distortion of lower symmetry was looked for, except any that an order of spins or orbitals brings, so the crystal may be unstable against one.", "The values with spin–orbit coupling rest on a further run, with no atom moved. All the others leave it out.", "The hull is built from a list of measured and predicted phases of these elements, in the same method. Most of those were relaxed by a learned potential and then loosely by DFT, which in a few left the potential's cell as it was.", "The states at the Fermi level are averaged over about 0.1 eV.", "A label such as La1 counts that element's sites, in the structure's order.", "Our list of phases has no other structure of this formula, so none was compared."], "structure": {"cell": {"a": 20.114, "b": 4.617, "c": 9.237, "beta": 103.17}, "sites": [["La", "4i", 0.1652, 0, 0.0908], ["La", "4i", 0.1692, 0, 0.577], ["La", "4i", 0.4966, 0, 0.754], ["Sn", "4i", 0.3338, 0, 0.6679], ["Sb", "2a", 0, 0, 0], ["Te", "2c", 0, 0, 0.5], ["Te", "4i", 0.3344, 0, 0.1665]], "relaxed_in": "r²SCAN+rVV10", "before_relaxation": {"source": "a calculated one from the Alexandria database", "space_group": "C2/m", "cell": {"a": 20.136, "b": 4.633, "c": 9.241, "beta": 103.02}, "sites": [["La", "4i", 0.1652, 0, 0.0896], ["La", "4i", 0.1688, 0, 0.5776], ["La", "4i", 0.4972, 0, 0.7537], ["Sn", "4i", 0.3338, 0, 0.668], ["Sb", "2a", 0, 0, 0], ["Te", "2c", 0, 0, 0.5], ["Te", "4i", 0.3342, 0, 0.1667]]}}, "values": {"formation_energy_eV_per_atom": -1.535, "energy_above_hull_meV_per_atom": 5, "cohesive_energy_eV_per_atom": 5.09, "band_gap_eV": 0.0, "states_at_fermi_level_per_eV_per_atom": 0.24, "unenhanced_sommerfeld_coefficient_mJ_per_K2_per_mol_of_atoms": 0.58, "density_g_per_cm3": 6.26, "volume_Å3_per_atom": 34.8, "magnetic_order": "none", "formation_energy_with_spin_orbit_eV_per_atom": -1.535, "band_gap_with_spin_orbit_eV": 0.0, "states_at_fermi_level_with_spin_orbit_per_eV_per_atom": 0.25, "dimensions_of_bonding": 3, "is_polar": false, "nearest_neighbours_Å": {"La–Sn": 3.19, "La–Sb": 3.23, "La–Te": 3.3}, "neighbours": {"La1": "2 Sn at 3.21 Å, 1 Sb at 3.24 Å and 3 Te at 3.31 Å", "La2": "3 Sn (2 at 3.22 and 1 at 3.23 Å) and 3 Te (1 at 3.31 and 2 at 3.32 Å)", "La3": "1 Sn at 3.19 Å, 2 Sb at 3.23 Å and 3 Te (2 at 3.30 and 1 at 3.31 Å)", "Sn": "6 La at 3.19 to 3.23 Å [octahedron]", "Sb": "6 La (4 at 3.23 and 2 at 3.24 Å) [octahedron]", "Te1 and Te2": "6 La at 3.30 to 3.32 Å [TeLa₆ octahedron]"}, "lowest_mixture_of_other_formulas": [{"formula": "La3SnTe2", "space_group": "C2/c", "share_of_atoms": 0.7, "formation_energy_eV_per_atom": -1.605, "structure_is_from": "Alexandria"}, {"formula": "La6Sb5Te", "space_group": "C2/m", "share_of_atoms": 0.2, "formation_energy_eV_per_atom": -1.609, "structure_is_from": "Alexandria"}, {"formula": "LaSn", "space_group": "Cmcm", "share_of_atoms": 0.1, "formation_energy_eV_per_atom": -0.943, "structure_is_from": "the Materials Project"}], "energy_above_that_mixture_meV_per_atom": 5}, "notes_on_the_results": {"notes": ["Through its 3 Te, each La shares edges with 3 La, and corners with 9 La (La–Te–La 88 to 180°). That count leaves out Sn and Sb.", "The formation energy is relative to double hcp La, grey Sn, rhombohedral Sb and trigonal Te.", "No lower state came from starting with parallel spins."], "on_the_method": {"known_error": "On compounds with a large volume per atom in our tests, it missed measured formation enthalpies by 0.06 eV per atom and volumes by 1.7% on average. Its competing phases and elements may have used any of our builds. Put on one zero, their energies agreed within 0.13 meV per atom in nine of ten, but about one magnetic run in fifty ended in another state."}}, "run_times": {"relaxation_and_ground_state": ["The learned potential PET-MAD, first guess at the structure, which DFT may not use (12 atoms): 10 s on 4 vCPUs (Intel Xeon).", "r²SCAN+rVV10 single point (12 atoms, 24 k-points, spin-polarised): 24 s on 4 vCPUs (AMD EPYC).", "r²SCAN+rVV10 single point, 4 runs (12 atoms): from 10 s (96 k-points, light settings) to 19 s (240 k-points) on 16 vCPUs (AMD EPYC), summing to 56 s.", "r²SCAN+rVV10 relaxation (12 atoms, 96 k-points, 5 steps): 24 s on 16 vCPUs (AMD EPYC).", "r²SCAN+rVV10 single point with band energies (12 atoms, 120 k-points, bands at 182 k-points): 24 s on 16 vCPUs (AMD EPYC).", "r²SCAN+rVV10 single point with density of states (12 atoms, 64 k-points, 512-point k-mesh for the density of states): 22 s on 16 vCPUs (AMD EPYC).", "r²SCAN+rVV10+SOC single point with density of states (12 atoms, 64 k-points, 512-point k-mesh for the density of states): 89 s on 16 vCPUs (AMD EPYC).", "Together these used 60 vCPU-minutes."]}}